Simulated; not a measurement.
{"formula": "CaPt2Bi2", "space_group": "P2_1/m", "property": "band gap", "method": {"name": "HSE06, without phonons or spin–orbit coupling, but for the values that name the coupling", "program": "dft", "known_error": "In our tests HSE06 closed several narrow gaps, of up to 0.3 eV, and an optical one of 0.75 eV. A zero can also be false where the real crystal has a lower symmetry."}, "values": {"band_gap_eV": 0.0, "band_gap_with_spin_orbit_eV": 0.0}, "structure": {"cell": {"a": 5.296, "b": 4.568, "c": 10.426, "beta": 103.85}, "sites": [["Ca", "2e", 0.1066, 0.25, 0.2772], ["Pt", "2e", 0.6992, 0.25, 0.8751], ["Pt", "2e", 0.8361, 0.25, 0.4954], ["Bi", "2e", 0.24, 0.25, 0.9679], ["Bi", "2e", 0.4037, 0.25, 0.6203]], "relaxed_in": "r²SCAN+rVV10", "starting_structure": "a calculated one from the Alexandria database"}, "ground_state": {"method": "r²SCAN+rVV10", "program": "dft", "energy_above_hull_meV_per_atom": 102, "band_gap_eV": 0.0, "band_gap_with_spin_orbit_eV": 0.0, "magnetic_order": "none"}, "notes_on_the_results": {"notes": ["When HSE06 is made self-consistent with spin–orbit coupling, there is still no gap."]}, "run_times": {"this_property": ["HSE06 single point with band energies (10 atoms, 80 k-points, bands at 9 k-points): 36 s on 16 vCPUs (AMD EPYC).", "r²SCAN+SOC single point with band energies (10 atoms, 120 k-points, with a search for the band edges over many further k-points): 24 s on 16 vCPUs (AMD EPYC).", "HSE06+SOC single point with band energies (10 atoms, 80 k-points, bands at 5 k-points): 2.2 min on 32 vCPUs (AMD EPYC).", "r²SCAN single point (10 atoms, 40 k-points): 6 s on 4 vCPUs (AMD EPYC).", "r²SCAN single point (10 atoms, 396 k-points): 10 s on 16 vCPUs (AMD EPYC).", "r²SCAN single point with band energies (10 atoms, 180 k-points, bands at 291 k-points): 15 s on 16 vCPUs (AMD EPYC).", "Together these used 93 vCPU-minutes."]}}